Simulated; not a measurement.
{"formula": "Sm3InS6", "space_group": "Pnnm", "property": "Bader charges", "method": {"name": "r²SCAN, with Bader's analysis of the density", "program": "our DFT code", "known_error": "In our tests on ten compounds of lanthanides with 4f in the core, our DFT code's charge on the lanthanide was 0.03 to 0.08 e higher than VASP's, and no other element's differed by more."}, "notes": ["Sites are numbered by element in the order of the structure's list, and are given only where an element's atoms differ by 0.05 e or more.", "A Bader charge is not an oxidation state: in a salt it's usually smaller, and in an alloy it also counts how the atoms share the space.", "Our own script averages the atoms' charges, and gives any maximum of the density on a bond between two like atoms of a non-metal or metalloid to those atoms.", "The remaining notes are on the crystal's structure and ground state.", "Sm is calculated as trivalent, with its 4f electrons held in the core, so their moment and levels are left out. Its PAW file is pslibrary's, regenerated with an added f projector that was set by agreement with VASP.", "Sm's empty 4f level may really lie below the conduction band, and narrow the gap.", "The gap in r²SCAN is typically 20 to 30% too narrow, by our tests."], "caution": "The crystal's structure or ground state is in some doubt; see the notes after the results.", "values": {"mean_charges_e": {"Sm": 1.95, "In": 1.44, "S": -1.22}, "charges_of_unlike_sites_e": {"S1": -1.29, "S2": -1.14, "S3": -1.28, "S4": -1.26, "S5": -1.19, "S6": -1.15}, "mean_basin_volumes_Å3": {"Sm": 17.4, "In": 14.9, "S": 26.1}}, "structure": {"cell": {"a": 13.71, "b": 16.648, "c": 3.918}, "sites": [["Sm", "4g", 0.2482, 0.106, 0], ["Sm", "4g", 0.3111, 0.8539, 0], ["Sm", "4g", 0.4597, 0.2769, 0], ["In", "2a", 0, 0, 0], ["In", "2c", 0, 0.5, 0], ["S", "4g", 0.1114, 0.2528, 0], ["S", "4g", 0.1121, 0.8851, 0], ["S", "4g", 0.182, 0.7135, 0], ["S", "4g", 0.1896, 0.4801, 0], ["S", "4g", 0.4054, 0.5839, 0], ["S", "4g", 0.4794, 0.1034, 0]], "relaxed_in": "r²SCAN", "starting_structure": "a calculated one from the Materials Project"}, "ground_state": {"method": "r²SCAN", "program": "our DFT code", "energy_above_hull_meV_per_atom": 0, "magnetic_order_without_4f_moments": "none"}, "notes_on_the_results": {"notes": ["The remaining notes are on the crystal's structure and ground state.", "The crystal's relaxation moved far from the starting structure.", "The crystal's relaxation began in space group P2_12_12 with 40 atoms in the primitive cell, and ended within 0.03 Å of the higher symmetry of space group Pnnm."]}, "run_times": {"this_property": ["Our DFT code, r²SCAN single point with Bader charges (40 atoms, 60 k-points): 65 s on 16 vCPUs (Intel Xeon)."]}}